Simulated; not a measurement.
{"formula": "TaMo2Te6", "space_group": "C2/m", "property": "electric field gradients and quadrupole couplings", "method": {"name": "r²SCAN+rVV10", "program": "dft", "known_error": "In our tests on 74 crystals, none a known magnet or with a U, 83 quadrupole couplings lay typically 10% from the measured ones, but small ones can be far off, and in four salts with nearly degenerate d orbitals Fe's Mössbauer splittings were mostly 1.6 to 3 times too large."}, "notes": ["The gradients are for atoms at rest. Vzz is the tensor's principal value of largest size. A coupling is the size of eQVzz/h, for the isotope's tabulated quadrupole moment Q (Stone, IAEA, INDC(NDS)-0833, 2021). A site's number counts its element's sites in the structure's order.", "Spin–orbit coupling is left out, which can move the gradients at and beside Ta and Te. In our tests it moved some heavy elements' by next to nothing, and Bi's in Bi₂Se₃ by over half.", "The gradients are those of the magnetic state, whose order, uneven filling of the orbitals or slight distortion can give a site a gradient or an asymmetry that the structure's symmetry forbids. Where it makes a site's atoms differ, the largest is given. An NQR line leaves out the hyperfine field of that order, which would split it."], "caution": "Some of these results are doubtful; see the notes after them.", "structure": {"cell": {"a": 15.524, "b": 3.575, "c": 9.648, "beta": 117.17}, "sites": [["Ta", "2a", 0, 0, 0], ["Mo", "4i", 0.3643, 0, 0.7121], ["Te", "4i", 0.0111, 0, 0.3032], ["Te", "4i", 0.2929, 0, 0.3857], ["Te", "4i", 0.3535, 0, 0.9756]], "relaxed_in": "r²SCAN+rVV10", "starting_structure": "a calculated one from the Open Quantum Materials Database"}, "values": {"sites": {"Ta": {"Vzz_1e21_V_per_m2": -9.4, "asymmetry": 0.68, "isotope": "181Ta", "quadrupole_coupling_size_MHz": 720, "highest_NQR_line_MHz": 147}, "Mo": {"Vzz_1e21_V_per_m2": -8.98, "asymmetry": 0.84, "Vzz_axis": "at 15° to its shortest bond (to Te)", "isotope": "95Mo", "quadrupole_coupling_size_MHz": 4.77, "highest_NQR_line_MHz": 1.3}, "Te1": {"Vzz_1e21_V_per_m2": -21.6, "asymmetry": 0.46}, "Te2": {"Vzz_1e21_V_per_m2": -25.5, "asymmetry": 0.83}, "Te3": {"Vzz_1e21_V_per_m2": -21.1, "asymmetry": 0.06}}}, "ground_state": {"method": "r²SCAN+rVV10", "program": "dft", "energy_above_hull_meV_per_atom": 60, "magnetic_order": "antiferromagnetic", "kind_of_order_is_decided_in_this_method": false}, "notes_on_the_results": {"notes": ["By Löwdin's projections, Mo's d orbitals hold 5.42 electrons, and dxy + dx²−y² − (dxz + dyz)/2 − dz² is −0.20, with z along the axis of Vzz. These counts move charge from anions to cations, so they compare only between sites with like neighbours, and to about 0.03 electron. A positive imbalance makes Vzz more positive, but uneven p orbitals, which aren't counted, often outweigh it.", "At Ta, Te1, Te2 and Te3, a coarser mesh of k-points may change the gradient by up to a quarter, or by 0.04 × 10²¹ V/m² where it is small.", "Where the asymmetry is near 1, Vzz's sign and axis say little.", "The remaining notes are on the crystal's structure and ground state.", "The magnetic order is undecided, since the lowest states are too close to rank with confidence. Only some starts reach its moments, and DFT often gives such a metal moments that the real one lacks, so this one's may not be real."]}, "run_times": {"this_property": ["r²SCAN+rVV10 single point with electric field gradients, 2 runs (18 atoms, spin-polarised): 2.4 min (192 k-points) and 14 min (432 k-points) on 16 vCPUs (AMD EPYC).", "r²SCAN+rVV10 single point (18 atoms, 200 k-points, spin-polarised): 2.2 min on 16 vCPUs (AMD EPYC).", "Together these used 5.0 vCPU-hours."]}}